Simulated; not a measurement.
{"step": "Si2H6* → SiH3SiH2* + H*", "covered_by": "acac*, 4 in the cell, or 2.3 a nm²", "abbreviations": {"acac": "acetylacetonate, C5H7O2"}, "face": "Mo(110)", "about": "Part of a network of reactions for the thermal atomic layer deposition of Mo on itself. The slab was cut from the crystal at rev-vdW-DF2's lattice (a = 3.149 Å), and is 6.7 Å thick, with its lowest 50% of atoms held. In rev-vdW-DF2's tests of this slab with Cl, CO and an adatom, a finer k-mesh than the energies' moved an energy of adsorption by up to 0.03 eV (1.5%), a wider cell (where the site was the same) by 0.02 eV (0.8%), and more held layers by 0.02 eV (0.9%), where the percentages are of those energies' mean size. ", "method": "Plane-wave PAW DFT in our DFT code. rev-vdW-DF2 made the structures and vibrations, from starts that learned potentials proposed, and r²SCAN+rVV10, optB88-vdW and RPBE are single points on those structures. optB88-vdW is close kin to rev-vdW-DF2, so their agreement shows little. RPBE has no dispersion, so it binds large fragments too weakly, to the slab and to each other. A star marks what is adsorbed. Energies are electronic, with no zero-point energy unless they say so. PET-MAD ran with D3 dispersion. The slab is Mo100, with its lowest 50 atoms held, in a cell of 1.75 nm² by 25 Å, with a dipole correction. Its k-mesh is 2×2 shifted for structures and 3×3 for energies, which are extrapolated from a Gaussian smearing of 0.2 eV. Each energy had a search for lower electronic states. rev-vdW-DF2's also tested for a magnet, and the other methods have spin only where it found one. In a bond or a structure the slab's atoms are marked (s) and the layer's (l), and z is from the slab's highest atom under the layer alone. Atoms count as bonded within 1.22 times the sum of their covalent radii plus 0.1 Å, and hollows of different stacking aren't told apart. Wavenumbers are with the slab held still, so by the reduced mass the stretch of a bond to one of its atoms is too low, by up to about half where that atom is much the lighter. The layer is held still too, so the stretch of a heavy atom's bond to one of its light atoms can be several times too low. The layer's copies are spectators, and whatever the equation names is added to them. Every structure has that same count, which stay whole on the slab but are arranged anew, and its energy is taken against the layer alone, as its own search arranged it, which needn't be the lowest way. What is added can squeeze the spectators into the rest of a small cell, which can cost more than on a wide face at this coverage. Only a metal atom that is added, bare or in a complex, may bond to spectators, and not if one of its ligands is their like. Any other bond to one counts as another species, and so as another step. Whether such a layer would form, or last at a process's temperature, isn't tested here. Each reactant and product is at its lowest found, in a cell of its own with the whole layer. But Si2H6* was sought by landing the free molecule, so a lower form may lie behind a barrier. A path may pass through such a form, and the values still count from the given one.", "the_layer_alone_in_rev-vdW-DF2": {"copies_by_their_bonds": {"C to 1 Mo (×2); C to 2 Mo; O to 2 Mo (×2)": 3, "C to 2 Mo (×3); O to 2 Mo; O to 3 Mo": 1}}, "search": "The learned potential PET-MAD began 18 scans and 40 guesses with the bonds half made, tried tops in 48 further arrangements of the spectators, and refined the lowest. DFT tried 3 of its lowest paths, and a lower one may exist. Moves between sites, of the spectators too, are taken to be faster than the step.", "known_errors": ["Against 15 barriers of small molecules on Ru, Rh, Ir and NiAl, derived from measurements (three are those of functionals that match molecular beams, one of them RPBE), the mean absolute error was 0.41 eV (46% of the mean size) in rev-vdW-DF2, 0.50 (55%) in r²SCAN+rVV10, 0.35 (39%) in optB88-vdW and 0.16 (18%) in RPBE. On average rev-vdW-DF2 put the 7 from the gas 0.56 eV (77%) too low, the 5 splittings on the surface 0.29 eV (31%) too low and the 3 recombinations 0.28 eV (22%) too high. In rev-vdW-DF2, 29 differences between them of over 0.2 eV (0.87 on average) were 58% off, and 86% had the right sign. So rev-vdW-DF2 missed our pass mark (0.2 eV and 25%, with differences under 50% off and 85% right in sign). RPBE met it. Trends between faces are barely tested. No measured case had a halogen, a precursor or a large ligand, or was on Mo or a silicide.", "That check is of clean faces. Among spectators only two values were checked, water's binding among O on Ru and CO's barrier to burning among O on Rh (with 0.44 of a layer, against the measured 0.5), and the mean absolute error was 0.18 eV (20% of the mean size) in rev-vdW-DF2, 0.33 (37%) in r²SCAN+rVV10, 0.18 (21%) in optB88-vdW and 0.27 (30%) in RPBE. These are too few for a pass.", "A lower arrangement may exist. A fragment that is no step's reactant has seldom had such a start.", "Of 161 random states and tops on covered faces, a search twice as long from another seed found one lower by over 0.1 eV for 29 (18%), by 1.12 eV at most, and only a higher one for 25. It found one for 1 of the 2 that had none.", "In 14 random cases with no spin in the narrower cells, VASP's r²SCAN+rVV10 gave the saddles' heights over their two ends within 0.008 eV of this program's on average (1.0% of their mean size), and 0.04 eV at worst."], "outcome": "The top is a saddle that was converged on DFT's forces, with a negative curvature along its mode. DFT relaxations from its two sides gave the structures before and after it. Those could stop at 0.05 eV/Å, so either may be a shelf and no true minimum.", "top_above_the_reactants_eV": {"covered": {"rev-vdW-DF2": 0.01, "r²SCAN+rVV10": -0.02, "optB88-vdW": 0.03, "RPBE": 0.03, "range": "0.05 eV, of values near zero (0.05 eV without RPBE)"}}, "top_above_the_free_molecule_eV": {"covered": {"r²SCAN+rVV10": -2.04, "optB88-vdW": -1.31, "RPBE": -0.11, "signs": "agree"}}, "top_above_the_products_eV": {"covered": {"r²SCAN+rVV10": 1.45, "optB88-vdW": 1.06, "RPBE": 1.29}}, "reaction_energy_eV": {"covered": {"rev-vdW-DF2": -1.2, "r²SCAN+rVV10": -1.47, "optB88-vdW": -1.03, "RPBE": -1.26, "range": "0.44 eV, 35% of their mean size (0.44 eV without RPBE)", "signs": "agree"}}, "entrance": "PET-MAD pressed the molecule through the layer onto the slab and lifted it off in several ways, and DFT relaxed only the highest point of the lowest one or two, with the height of its centre held and springs that keep its bonds from stretching far, which can raise it. A point whose layer then moved by over 0.8 Å is passed over, so the easiest way in may be lower. It lay 6.0 Å from the slab, and at -0.08 eV against the free molecule in rev-vdW-DF2. So no clear barrier over the gas was seen, but the potential may hide one further in. The layer moved by up to 0.4 Å in that relaxation, so a point further in may lie higher.", "rates": {"about": "By transition-state theory, at kT/h over the highest in free energy of the top and the two sides, with no tunnelling, diffusion or count of equivalent paths. Where two fragments meet, a constant is per site, and is to be multiplied by both coverages. The adsorbate's atoms vibrate harmonically on a rigid slab, with imaginary modes and those under 50 cm⁻¹ raised to that, which understates the entropy of what is loosely bound. They leave out the layer's own vibrations and the entropy of its arrangements.", "°C": [200, 300, 400], "forward": {"rev-vdW-DF2_zero_point_change_to_the_top_eV": -0.05, "rev-vdW-DF2_prefactor_over_the_top_at_300_°C_per_s": "7.3e+12", "log10_rate_constant_per_s": {"rev-vdW-DF2": [13.0, 13.1, 13.1], "r²SCAN+rVV10": [13.0, 13.1, 13.1], "optB88-vdW": [13.0, 13.0, 13.0], "RPBE": [13.0, 13.0, 13.1], "range": [0.0, 0.1, 0.1], "range_without_RPBE": [0.0, 0.1, 0.1]}}, "backward": {"rev-vdW-DF2_zero_point_change_to_the_top_eV": -0.04, "rev-vdW-DF2_prefactor_over_the_top_at_300_°C_per_s": "3.4e+12", "log10_rate_constant_per_s": {"rev-vdW-DF2": [-0.2, 2.1, 3.8], "r²SCAN+rVV10": [-3.1, -0.3, 1.7], "optB88-vdW": [1.5, 3.5, 4.9], "RPBE": [-0.9, 1.5, 3.2], "range": [4.6, 3.8, 3.2], "range_without_RPBE": [4.6, 3.8, 3.2]}}, "from_the_gas": {"about": "Of an ideal gas that is trapped at every collision, and then either leaves or takes this step, on 15 sites a nm². It assumes a free way to where the path begins, which may be a ready hole in the layer, so the real chance may be orders of magnitude lower.", "collisions_per_site_and_s_at_10_Pa": [10000.0, 9300.0, 8600.0], "log10_chance_per_collision_if_the_way_in_is_free": {"rev-vdW-DF2": [0.0, 0.0, 0.0], "r²SCAN+rVV10": [0.0, 0.0, 0.0], "optB88-vdW": [0.0, 0.0, 0.0], "RPBE": [-2.6, -2.8, -2.9], "range": [2.6, 2.8, 2.9], "range_without_RPBE": [0.0, 0.0, 0.0]}}}, "in_rev-vdW-DF2": {"apart": {"Si2H6*": "Si to 4 Mo; H to 1 Mo (×3); Si to 1 Mo", "H*": "H to 3 Mo", "SiH3SiH2*": "Si to 3 Mo; H to 1 Mo (×2)"}, "along_the_path": {"before": {"eV_against_the_top_on_the_structures_mesh": -0.02, "parting_Si1–H3_Å": 1.77, "bonded": "Si to 4 Mo; H to 1 Mo (×3); Si to 1 Mo"}, "top": {"eV_against_the_top_on_the_structures_mesh": 0.0, "parting_Si1–H3_Å": 2.02, "bonded": "Si to 4 Mo; H to 1 Mo (×3); Si to 1 Mo"}, "after": {"eV_against_the_top_on_the_structures_mesh": -0.96, "parting_Si1–H3_Å": 3.8, "bonded": "Si to 3 Mo; H to 3 Mo; H to 1 Mo; Si to 2 Mo; H to 2 Mo"}}, "at_the_top": {"bonds_to_the_slab_Å": {"Si1–Mo(s)": [2.5, 2.55, 2.84, 3.14], "H3–Mo(s)": [1.8], "H4–Mo(s)": [1.87], "Si5–Mo(s)": [2.65], "H7–Mo(s)": [1.9]}, "own_bonds_Å": {"Si1–H2": 1.51, "Si1–H4": 1.69, "Si1–Si5": 2.39, "Si5–H6": 1.49, "Si5–H7": 1.65, "Si5–H8": 1.5}, "bader_charge_e": -0.74, "bader_charges_e": {"Si1": 1.07, "H2": -0.61, "H3": -0.37, "H4": -0.55, "Si5": 1.6, "H6": -0.63, "H7": -0.6, "H8": -0.65}, "work_function_eV": {"the_layer_alone": 3.74, "with_it": 3.63}, "wavenumbers_cm-1": "414i 90 103 157 216 289 311 362 424 461 487 563 595 608 629 900 1201 1214 1361 1430 1567 2047 2123 2141", "to_the_nearest_spectators_Å": ["H7–O(l) 2.35", "H3–H(l) 2.94", "Si5–O(l) 3.38"], "structure_Å": "Si1 0.00 0.00 1.87; H2 -0.66 0.31 3.18; H3 -0.82 -1.83 1.65; H4 0.69 1.53 1.72; Si5 1.96 -1.13 2.63; H6 2.94 -0.27 3.35; H7 2.87 -1.76 1.41; H8 1.63 -2.31 3.50; Mo(s) -1.01 -1.25 -0.05; Mo(s) -1.95 1.40 -0.16; Mo(s) 1.75 -1.22 -0.02; Mo(s) 0.78 1.37 -0.14; O(l) 4.03 -3.79 1.64; H(l) -1.78 -4.21 3.09; O(l) 4.67 0.47 1.38"}}, "notes": ["Some of the clean face's values are from a cell of another width.", "Past the top further bonds part, to give SiH2SiH2* + 2 H*, so the path doesn't end at the equation's products."], "doubts": ["Some of these results are doubtful; see the notes after them."], "notes_on_the_results": {"doubts": ["On PET-MAD 41 of 56 starts of Si2H6* broke up, so it may split where it reaches the slab, as most of those starts put it in a ready hole in the layer. Its state is only the lowest that stayed whole.", "In rev-vdW-DF2 2 of 4 starts of SiH3SiH2* didn't stay as they were. The lowest of those became SiH3* + SiH2*, 0.01 eV below the given state, which may be short-lived."]}, "run_times": ["a search for a fragment's layers with the learned potential PET-MAD (212 atoms): 4,289 s on 16 vCPUs (AMD EPYC).", "anneals by molecular dynamics, and relaxations with a learned potential, and not DFT (156 atoms): 136 s on one shared H100.", "relaxations with a learned potential, and not DFT (156 atoms): 3 s on one shared H100.", "rev-vdW-DF2 relaxation of a slab in our DFT code, 4 runs (156 atoms): 498 to 811 s each on 16 vCPUs (AMD EPYC).", "a run of our DFT code that needed more memory, 3 runs (156 to 164 atoms): 304 to 476 s each on 16 vCPUs (AMD EPYC, Intel Xeon).", "rev-vdW-DF2 single point on a slab in our DFT code, with a search for lower electronic states, 3 runs (156 to 164 atoms): 253 to 485 s each on 32 vCPUs (AMD EPYC).", "a search for a fragment's poses with the learned potential PET-MAD (108 atoms): 342 s on 16 vCPUs (Intel Xeon).", "a search for a fragment's poses among spectators with the learned potential PET-MAD (164 atoms): 1,414 s on 16 vCPUs (Intel Xeon).", "a search for a step's saddles with the learned potential PET-MAD (164 atoms): 5,189 s on 16 vCPUs (Intel Xeon).", "rev-vdW-DF2 search for a saddle and its ends in our DFT code, with the learned potential PET-MAD choosing the steps (164 atoms): 5,079 s on 16 vCPUs (Intel Xeon).", "r²SCAN+rVV10 single point on a slab in our DFT code, with a search for lower electronic states, 2 runs (156 to 164 atoms): 345 to 420 s each on 16 vCPUs (AMD EPYC).", "optB88-vdW single point on a slab in our DFT code, with a search for lower electronic states, 2 runs (156 to 164 atoms): 179 to 426 s each on 16 vCPUs (AMD EPYC, Intel Xeon).", "RPBE single point on a slab in our DFT code, with a search for lower electronic states, 2 runs (156 to 164 atoms): 109 to 149 s each on 16 vCPUs (AMD EPYC).", "rev-vdW-DF2 single point on a slab in our DFT code, with a search for lower electronic states (156 atoms): 78 s on 16 vCPUs (AMD EPYC).", "rev-vdW-DF2 force constants of an adsorbate by finite differences in our DFT code, 2 runs (164 atoms): 1,183 to 1,527 s each on 16 vCPUs (Intel Xeon)."]}